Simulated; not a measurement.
{"reaction": "[WO₃(H₂SiO₄)(H₂O)]²⁻ + H₄SiO₄ ⇌ [WO₂(H₂SiO₄)(H₃SiO₄)(OH)(H₂O)]²⁻", "what": "Exchange of hydroxide, oxide or water for H₄SiO₄, to give W(VI) with 2 × silicate, at a net charge of −2", "ligand": {"name": "silicate", "as_a_neutral_molecule": "H₄SiO₄", "SMILES_without_its_movable_protons,_and_with_its_donors_numbered": "[O-:1][Si]([O-:2])([O-:3])[O-:4]"}, "about": "An equilibrium in water at 25 °C and infinite dilution, of the sort that decides what wet etches, cleans and polishes dissolve and keep in solution. A complex here has one central atom, and is given in its lowest form found, with whatever number of bound waters that has. Ions and ligands are crossed to fill series, so many of these species would really precipitate, polymerise or react further, or form too slowly to be seen, and none of that is considered.", "series": ["Exchange of hydroxide, oxide or water for H₄SiO₄, to give M(VI) with 2 × silicate, at a net charge of −2", "Exchange of hydroxide, oxide or water for L, with a charge of 0, to give W(VI) with 2 × L, at a net charge of −2", "Exchange of hydroxide, oxide or water for H₄SiO₄, to give W(VI) with n × silicate, at a net charge of −2", "Exchange of hydroxide, oxide or water for H₄SiO₄, to give W(VI) with 2 × silicate, at a net charge of q"], "method": {"solvent": "There are two models of the water, both inside a continuum. The fuller one gives each solute 12 explicit outer waters, beyond any that are bound to its centre. The other has no outer waters. The continuum has no hydrogen bonds, and hydrates small or highly charged ions too weakly, so without outer waters a reaction that neutralises charge is often too favourable by many powers of ten.", "structures": "The learned potential OrbMol-v2, with a cheap continuum and corrections from DFT, searched the number of bound waters, the donors, the protons' places, the shape and the conformation. The lowest forms were then relaxed in B3LYP-D4 by PySCF, in C-PCM water with SMD's radii, with def2-SVP on H to F, def2-TZVP on heavier atoms (less the main groups' f functions), and diffuse functions on N, chalcogens and halogens. They were ranked by their free energy in ωB97M-V, the main method, less 8 kJ/mol for each bound water, which is our estimate of its gain from outer waters. The lowest was given outer waters, as were any close second and any likely form with one or two more bound waters, which may last only among outer ones. The lowest of those was then taken, by that method and the potential's vibrations, or by DFT's own where those were in doubt. It's used in every method. The model with no outer waters uses the form from which that cluster was begun, which needn't be its own lowest. Except under its clusters, a species is described below as it is with no outer waters.", "outer_waters": "The learned potential searched about 250 arrangements of the outer waters on that form, and B3LYP-D4 relaxed the whole of the likeliest cluster in which the solute keeps its protons and ligands. Its vibrations are from one-sided differences of DFT's forces, less the potential's estimate of their anharmonic error. A solute X has the chemical potential of X(H₂O)₁₂, less that of (H₂O)₁₂ at a twelfth of the liquid's concentration. One minimum so stands for the liquid's many arrangements. Bound waters may come off as it relaxes, which leaves more than 12 outer ones, and those further ones are subtracted at water's own chemical potential. The solute's conformation isn't searched again among the waters, so it may keep an inner hydrogen bond that they would really open. A free ligand, or an ion with only water's ligands, usually has the mean of two or three independent searches. Any CCSD(T) value with outer waters is ωB97M-V's, plus what CCSD(T) changes in the reaction without them, in which each proton is for this counted as H₃O⁺ less H₂O. There is none if a species has another form among the waters.", "free_energies": "All methods share the terms for nuclear motion: a rigid rotor with B3LYP-D4's unscaled harmonic vibrations, from differences of its forces, with Grimme's free-rotor entropy for modes under about 100 cm⁻¹. Small imaginary wavenumbers, which waters' nearly free turns often give, count as real. The terms include the spin's multiplicity and the symmetry number, which for a complex and its clusters is that of its donors on the nearest ideal polyhedron, halved if it's chiral and its ligand isn't. A linear complex has the whole molecule's, if that is larger. Other forms, conformers and orbital degeneracy aren't counted. Solutes are at 1 mol/L, and water is the pure liquid.", "stand_ins": "So it searched again, with a closed-shell element standing in for the centre, for the forms and outer waters of [WO₃(H₂SiO₄)]²⁻, and for the forms and outer waters of [WO₂(H₂SiO₄)(H₃SiO₄)(OH)(H₂O)]²⁻. DFT relaxed both results with the real element, and the second was taken if it was clearly lower or a new form.", "energies": "Final energies are single points by PySCF, in the def2-TZVPD basis with density fitting, in SMD's continuum of water at 25 °C, with SMD18's radii for Br and I and at least 2 Å for each metal. Elements past Kr have def2's scalar-relativistic core potentials, and there is no other relativity, no spin–orbit coupling and no counterpoise correction. The second continuum is C-PCM, with 1.2 times the van der Waals radii (1.32 Å for H, and at least 2.4 Å for metals) and no surface tensions. The values in a vacuum are on the same structures. There most ions with two or more negative charges don't bind their last electrons, which only the basis holds in.", "water": "With outer waters, a water molecule's chemical potential is the step from (H₂O)₁₂ to (H₂O)₁₃, by the means of about 16 searches of each. Without them, it's that of one molecule in the continuum, at 55.34 mol/L.", "properties": "Charges, spins and Wiberg's bond orders are of ωB97M-V's orbitals in SMD, in intrinsic atomic orbitals that are built on the free atoms' Hartree–Fock orbitals. The frontier levels are that calculation's too, where the lowest empty one is often a diffuse state, and the dipole is about the centre of mass.", "tests": "Of 464 species that were searched again with twice the starts, 13 came out over 14 kJ/mol lower with outer waters, which is 2.5 powers of ten in a constant, and 13 as much higher. The largest fall was 25 kJ/mol. Of 925 searches of outer waters on ions that had several, 1 ended over 25 kJ/mol above their middle one, or the lower of two. Such a stray is left out, but wouldn't be noticed in a complex with a ligand, which nearly always has only one. In 189 reactions with no outer waters, ωB97M-V/def2-QZVPPD was 2.9 kJ/mol from the main method on average (4.2% of their free energies' mean size). In 189 reactions with no outer waters, ωB97M-V by Psi4 was 0.9 kJ/mol from the main method on average (1.3% of their free energies' mean size).", "runs": "The runs below include those on rival forms, whose warnings needn't apply to the forms that are used."}, "results": [{"model": "with 12 outer waters", "equation": "[WO₃(H₂SiO₄)(H₂O)]²⁻ + H₄SiO₄ ⇌ [WO₂(H₂SiO₄)(H₃SiO₄)(OH)(H₂O)]²⁻", "known_error": "We found too few measured constants of this sort to check it. As a rough guide, this is the check of our binding constants. Against 553 binding constants that were measured, or follow from measured constants, ωB97M-V's values with 12 outer waters were 2.5 powers of ten off on average (50% of their mean size), with a mean error of +1.8.", "scatter": "Independent searches of one solute's outer waters scatter by about 6 kJ/mol, which here is a standard deviation of about 1.5 in the value.", "log₁₀ K of exchange": {"ωB97M-V": 3.9, "PBE0-D3(BJ)": 3.5, "r²SCAN-D4": 3.4}, "agreement": "The 3 methods agree in sign, and span 0.5, or 13% of ωB97M-V's value. They share the structures and the model of the water, whose errors aren't in that spread."}, {"model": "with no outer waters", "equation": "[WO₃(H₂SiO₄)]²⁻ + H₄SiO₄ + H₂O ⇌ [WO₂(H₂SiO₄)(H₃SiO₄)(OH)(H₂O)]²⁻", "known_error": "We found too few measured constants of this sort to check it. As a rough guide, this is the check of our binding constants. Against 553 binding constants that were measured, or follow from measured constants, ωB97M-V's values with no outer waters were 9.3 powers of ten off on average (185% of their mean size), with a mean error of +9.3.", "log₁₀ K of exchange": {"ωB97M-V": 1.3, "PBE0-D3(BJ)": 0.7, "r²SCAN-D4": 2.8, "LC-ωPBE-D3(BJ)": 1.3}, "agreement": "The 4 methods agree in sign, and span 2.1, or 162% of ωB97M-V's value. They share the structures and the model of the water, whose errors aren't in that spread.", "in_another_continuum": {"ωB97M-V in C-PCM": 5.1}}], "free_energy's_parts_kJ_per_mol": {"ωB97M-V energy in a vacuum": -280.6, "ωB97M-V SMD solvation": 182.3, "B3LYP-D4 nuclear motion, with spin and symmetry": 91.0, "total with no outer waters": -7.3, "ωB97M-V change to the model with outer waters": -15.1, "total with 12 outer waters": -22.4}, "species": [{"species": "[WO₃(H₂SiO₄)]²⁻", "spin": "singlet", "coordination_number": 5, "shape": "distorted trigonal bipyramidal", "opposite_each_other": ["O and O of H₂SiO₄"], "bonds_to_the_centre": [{"donor": "O of H₂SiO₄", "B3LYP-D4_lengths_Å": [2.048, 2.229], "ωB97M-V_bond_orders": [0.55, 0.34]}, {"donor": "O", "B3LYP-D4_lengths_Å": [1.772, 1.773, 1.779], "ωB97M-V_bond_orders": [1.44, 1.43, 1.43]}], "ωB97M-V_charges_e": {"W": 2.01, "H₂SiO₄": -1.33, "O, on average": -0.9}, "the_ligands'_movable_protons_are_on": {"O": 2}, "most_positive_proton": {"on": "O", "ωB97M-V_charge_e": 0.419, "B3LYP-D4_bond_length_Å": 0.968}, "ωB97M-V_levels_eV": {"highest filled": -9.712, "lowest empty": 0.747}, "ωB97M-V_dipole_D": 9.3, "ωB97M-V_SMD_solvation_energy_kJ_per_mol": -924.8, "B3LYP-D4_zero_point_energy_kJ_per_mol": 118.1, "symmetry_number": 1, "searched": {"relaxations by the learned potential": 1320, "constitutions ranked by DFT": 121, "forms that DFT began to relax": 31}, "other_forms": [{"form": "[WO₂(H₃SiO₄)(OH)₃]²⁻", "spin": "singlet", "shape": "octahedral", "donors": {"O of H₃SiO₄": 1, "O": 2, "OH": 3}, "the_ligands'_movable_protons_are_on": {"O": 3}, "free_energy_above_it_with_no_outer_waters_kJ_per_mol": {"ωB97M-V": 5.1, "PBE0-D3(BJ)": 13.8, "r²SCAN-D4": 2.5, "LC-ωPBE-D3(BJ)": 8.8}}, {"form": "[WO₃(H₃SiO₄)(OH)]²⁻", "spin": "singlet", "shape": "trigonal bipyramidal", "donors": {"O of H₃SiO₄": 1, "O": 3, "OH": 1}, "the_ligands'_movable_protons_are_on": {"O": 3}, "free_energy_above_it_with_no_outer_waters_kJ_per_mol": {"ωB97M-V": 3.5, "PBE0-D3(BJ)": 5.8, "r²SCAN-D4": 1.2, "LC-ωPBE-D3(BJ)": 6.3}}], "forms_compared_with_outer_waters": {"about": "Each is from its own search, and as DFT left it. Their free energies are by ωB97M-V and the learned potential's vibrations, and are unsure by about 10 kJ/mol. ", "forms": [{"form": "[WO₃(H₂SiO₄)(H₂O)]²⁻", "spin": "singlet", "shape": "octahedral", "donors": {"O of H₂SiO₄": 2, "O": 3, "H₂O": 1}, "the_ligands'_movable_protons_are_on": {"O": 2}, "free_energy_kJ_per_mol": 0}, {"form": "[WO₂(H₃SiO₄)(OH)₃]²⁻", "spin": "singlet", "shape": "octahedral", "donors": {"O of H₃SiO₄": 1, "O": 2, "OH": 3}, "the_ligands'_movable_protons_are_on": {"O": 3}, "free_energy_kJ_per_mol": 15}]}, "its_clusters_with_outer_waters": [{"its_form_in_this_cluster": {"form": "[WO₃(H₂SiO₄)(H₂O)]²⁻", "spin": "singlet", "shape": "octahedral", "donors": {"O of H₂SiO₄": 2, "O": 3, "H₂O": 1}, "the_ligands'_movable_protons_are_on": {"O": 2}}, "hydrogen_bonds_given_to_the_outer_waters": 2, "hydrogen_bonds_taken_from_them": 10, "ωB97M-V_charge_on_them_e": -0.53, "B3LYP-D4_bonds_to_the_centre_Å": {"O of H₂SiO₄": [2.144, 2.211], "O": [1.774, 1.775, 1.778], "H₂O": [2.439]}, "ωB97M-V_chemical_potential_less_that_with_no_outer_waters_kJ_per_mol": -14.3}]}, {"species": "H₄SiO₄", "spin": "singlet", "the_ligands'_movable_protons_are_on": {"O": 4}, "most_positive_proton": {"on": "O", "ωB97M-V_charge_e": 0.428, "B3LYP-D4_bond_length_Å": 0.969}, "ωB97M-V_most_negative_donor's_charge_e": -0.92, "ωB97M-V_levels_eV": {"highest filled": -11.719, "lowest empty": 0.585}, "ωB97M-V_dipole_D": 0.04, "ωB97M-V_SMD_solvation_energy_kJ_per_mol": -61.8, "B3LYP-D4_zero_point_energy_kJ_per_mol": 146.7, "symmetry_number": 2, "searched": {"relaxations by the learned potential": 176, "constitutions ranked by DFT": 1, "forms that DFT began to relax": 5}, "its_clusters_with_outer_waters": [{"hydrogen_bonds_given_to_the_outer_waters": 4, "hydrogen_bonds_taken_from_them": 5, "ωB97M-V_charge_on_them_e": 0.13, "ωB97M-V_chemical_potential_less_that_with_no_outer_waters_kJ_per_mol": 3.9}, {"hydrogen_bonds_given_to_the_outer_waters": 4, "hydrogen_bonds_taken_from_them": 5, "ωB97M-V_charge_on_them_e": 0.13, "ωB97M-V_chemical_potential_less_that_with_no_outer_waters_kJ_per_mol": 3.7}, {"hydrogen_bonds_given_to_the_outer_waters": 4, "hydrogen_bonds_taken_from_them": 5, "ωB97M-V_charge_on_them_e": 0.12, "ωB97M-V_chemical_potential_less_that_with_no_outer_waters_kJ_per_mol": 6.5}]}, {"species": "[WO₂(H₂SiO₄)(H₃SiO₄)(OH)(H₂O)]²⁻", "spin": "singlet", "coordination_number": 6, "shape": "distorted octahedral", "opposite_each_other": ["H₂O and O", "O and O of H₃SiO₄", "O of H₂SiO₄ and OH"], "bonds_to_the_centre": [{"donor": "O of H₂SiO₄", "B3LYP-D4_lengths_Å": [1.943], "ωB97M-V_bond_orders": [0.72]}, {"donor": "O of H₃SiO₄", "B3LYP-D4_lengths_Å": [2.111], "ωB97M-V_bond_orders": [0.42]}, {"donor": "O", "B3LYP-D4_lengths_Å": [1.747, 1.757], "ωB97M-V_bond_orders": [1.59, 1.57]}, {"donor": "OH", "B3LYP-D4_lengths_Å": [1.968], "ωB97M-V_bond_orders": [0.71]}, {"donor": "H₂O", "B3LYP-D4_lengths_Å": [2.471], "ωB97M-V_bond_orders": [0.17]}], "ωB97M-V_charges_e": {"W": 2.05, "H₃SiO₄": -0.68, "H₂SiO₄": -1.32, "O, on average": -0.78, "OH": -0.5, "H₂O": 0.01}, "the_ligands'_movable_protons_are_on": {"O": 5}, "most_positive_proton": {"on": "O", "ωB97M-V_charge_e": 0.421, "B3LYP-D4_bond_length_Å": 0.969}, "ωB97M-V_levels_eV": {"highest filled": -9.801, "lowest empty": 0.681}, "ωB97M-V_dipole_D": 9.04, "ωB97M-V_SMD_solvation_energy_kJ_per_mol": -835.0, "B3LYP-D4_zero_point_energy_kJ_per_mol": 338.0, "symmetry_number": 0.5, "searched": {"relaxations by the learned potential": 616, "constitutions ranked by DFT": 60, "forms that DFT began to relax": 18}, "other_forms": [{"form": "[WO₂(H₂SiO₄)(H₃SiO₄)(OH)]²⁻", "spin": "singlet", "shape": "octahedral", "donors": {"O of H₃SiO₄": 1, "O of H₂SiO₄": 2, "O": 2, "OH": 1}, "the_ligands'_movable_protons_are_on": {"O": 5}, "free_energy_above_it_with_no_outer_waters_kJ_per_mol": {"ωB97M-V": -6.5, "PBE0-D3(BJ)": -1.2, "r²SCAN-D4": 1.7, "LC-ωPBE-D3(BJ)": -5.2}}, {"form": "[WO₃(H₃SiO₄)₂]²⁻", "spin": "singlet", "shape": "trigonal bipyramidal", "donors": {"O of H₃SiO₄": 2, "O": 3}, "the_ligands'_movable_protons_are_on": {"O": 6}, "free_energy_above_it_with_no_outer_waters_kJ_per_mol": {"ωB97M-V": -5.5, "PBE0-D3(BJ)": -10.5, "r²SCAN-D4": -1.3, "LC-ωPBE-D3(BJ)": -6.7}}], "B3LYP-D4_harmonic_wavenumbers_cm⁻¹": "38 47 74 108 109 123 135 148 158 174 180 208 217 220 224 247 256 271 280 301 311 326 335 345 357 385 397 410 432 454 469 526 550 568 577 634 694 762 784 791 798 835 854 857 866 886 890 928 937 988 992 1037 1093 1179 1582 2176 3434 3645 3650 3810 3812 3815 3820", "B3LYP-D4_atoms_Å": "W 0.000 0.000 0.000; O 0.326 -1.822 1.014; Si 1.337 -3.051 0.866; O 2.915 -2.596 0.937; O 1.037 -4.126 2.074; O 1.039 -3.744 -0.613; O -0.104 0.684 1.816; Si 0.614 0.353 3.269; O 2.193 0.424 3.113; O -0.001 1.376 4.424; O -0.012 -1.109 3.760; O 0.368 1.527 -0.787; O -1.707 -0.223 -0.297; O 0.750 -1.008 -1.515; O 2.387 0.059 0.634; H 3.010 -1.632 0.749; H 1.599 -4.911 2.153; H 1.724 -4.299 -1.016; H 0.451 2.226 4.522; H -0.078 -1.696 2.981; H 0.748 -1.982 -1.460; H 2.859 0.775 0.183; H 2.411 0.267 1.667", "forms_compared_with_outer_waters": {"about": "Each is from its own search, and as DFT left it. Their free energies are by ωB97M-V and the learned potential's vibrations, and are unsure by about 10 kJ/mol. ", "forms": [{"form": "[WO₂(H₂SiO₄)(H₃SiO₄)(OH)(H₂O)]²⁻", "spin": "singlet", "shape": "octahedral", "donors": {"O of H₃SiO₄": 1, "O of H₂SiO₄": 1, "O": 2, "OH": 1, "H₂O": 1}, "the_ligands'_movable_protons_are_on": {"O": 5}, "free_energy_kJ_per_mol": 0}, {"form": "[WO₂(H₂SiO₄)(H₃SiO₄)(OH)]²⁻", "spin": "singlet", "shape": "octahedral", "donors": {"O of H₃SiO₄": 1, "O of H₂SiO₄": 2, "O": 2, "OH": 1}, "the_ligands'_movable_protons_are_on": {"O": 5}, "free_energy_kJ_per_mol": 14}]}, "its_clusters_with_outer_waters": [{"hydrogen_bonds_given_to_the_outer_waters": 4, "hydrogen_bonds_taken_from_them": 10, "ωB97M-V_charge_on_them_e": -0.4, "B3LYP-D4_bonds_to_the_centre_Å": {"O of H₂SiO₄": [1.928], "O of H₃SiO₄": [2.046], "O": [1.753, 1.761], "OH": [2.021], "H₂O": [2.354]}, "ωB97M-V_chemical_potential_less_that_with_no_outer_waters_kJ_per_mol": -15.6}], "the_first_cluster's_B3LYP-D4_atoms_Å": "W 0.000 0.000 0.000; O 1.321 -1.547 -0.210; Si 2.810 -2.078 -0.021; O 3.402 -2.032 1.506; O 2.766 -3.694 -0.400; O 3.810 -1.268 -1.052; O 0.140 -0.268 1.904; Si 0.644 0.440 3.305; O 1.955 1.313 3.031; O -0.597 1.323 3.940; O 0.845 -0.776 4.404; O -0.663 1.622 0.036; O -1.422 -0.984 -0.336; O 0.615 0.370 -1.889; O 2.057 1.060 0.433; H 3.746 -1.188 1.929; H 3.550 -4.229 -0.205; H 4.754 -1.482 -1.030; H -0.567 2.315 3.844; H 1.224 -1.639 4.082; H 1.151 -0.350 -2.254; H 2.167 1.859 -0.121; H 2.102 1.312 1.404; O -0.841 1.364 6.709; H -0.022 0.885 6.969; H -0.840 1.280 5.727; O 2.183 3.914 3.217; H 2.759 4.108 3.971; H 2.126 2.909 3.178; O 1.847 -3.087 3.475; H 2.413 -3.545 4.114; H 2.458 -2.773 2.764; O 4.255 0.080 2.826; H 3.392 0.588 2.947; H 4.826 0.666 2.308; O -3.282 0.080 -2.165; H -2.645 0.586 -2.716; H -2.710 -0.325 -1.480; O -0.478 4.007 3.900; H 0.479 4.104 3.673; H -0.521 4.134 4.877; O 1.494 -0.170 6.986; H 2.305 0.361 6.977; H 1.346 -0.424 6.041; O -1.236 1.383 -3.605; H -1.225 2.343 -3.473; H -0.530 1.037 -3.002; O 1.968 2.757 -1.793; H 1.491 1.915 -1.991; H 2.776 2.720 -2.327; O -0.629 4.089 6.694; H 0.216 4.357 7.085; H -0.658 3.102 6.794; O 0.409 -5.000 0.239; H 0.492 -5.929 -0.024; H 1.276 -4.593 0.010; O -1.451 -3.596 -1.331; H -0.803 -4.094 -0.786; H -1.425 -2.684 -0.973"}], "run_times": ["a search by a learned potential (OrbMol-v2, with a cheap continuum), with single points by B3LYP-D4 in C-PCM water in PySCF (20 atoms): 287 s on 16 vCPUs (Intel Xeon).", "relaxation of the likeliest forms by B3LYP-D4 in C-PCM water, in PySCF, 6 runs (14 to 17 atoms): 148 to 509 s each on 8 vCPUs (AMD EPYC, Intel Xeon).", "a search by a learned potential (OrbMol-v2, with a cheap continuum), with single points and forces by B3LYP-D4 in C-PCM water in PySCF, 3 runs (20 to 26 atoms): 231 to 1,068 s each on 16 vCPUs (AMD EPYC, Intel Xeon).", "a search by a learned potential (OrbMol-v2, with a cheap continuum and a closed-shell stand-in for the centre), with single points by B3LYP-D4 in C-PCM water in PySCF (20 atoms): 233 s on 16 vCPUs (AMD EPYC).", "a search by a learned potential (OrbMol-v2, with a cheap continuum and a closed-shell stand-in for the centre), with single points and forces by B3LYP-D4 in C-PCM water in PySCF, 3 runs (20 to 26 atoms): 285 to 743 s each on 16 vCPUs (AMD EPYC).", "a search by a learned potential (OrbMol-v2, with a cheap continuum), with single points by B3LYP-D4 in C-PCM water in PySCF, 2 runs (3 to 9 atoms): 18 to 60 s each on 8 vCPUs (AMD EPYC).", "relaxation of the likeliest forms by B3LYP-D4 in C-PCM water, in PySCF, 2 runs (3 to 9 atoms): 17 to 154 s each on 4 vCPUs (AMD EPYC).", "vibrations by B3LYP-D4 in C-PCM water, in PySCF, 2 runs (3 to 9 atoms): 5 to 172 s each on 4 vCPUs (AMD EPYC).", "def2-TZVPD single points in PySCF, in four functionals in SMD water, and in ωB97M-V also in C-PCM and a vacuum, 17 runs (3 to 17 atoms): 11 to 891 s each on 4 vCPUs (AMD EPYC, Intel Xeon).", "vibrations by B3LYP-D4 in C-PCM water, in PySCF, 6 runs (11 to 23 atoms): 144 to 1,007 s each on 16 vCPUs (AMD EPYC).", "a search for forms with more bound waters by a learned potential (OrbMol-v2, with a cheap continuum), with single points by B3LYP-D4 in C-PCM water in PySCF, 2 runs (20 to 26 atoms): 51 to 108 s each on 8 vCPUs (AMD EPYC).", "a search of outer waters by a learned potential (OrbMol-v2, with a cheap continuum), 7 runs (45 to 59 atoms): 722 to 1,479 s each on 32 vCPUs (AMD EPYC, Intel Xeon).", "relaxation with outer waters by B3LYP-D4 in C-PCM water, in PySCF, 7 runs (45 to 53 atoms): 342 to 1,714 s each on 16 vCPUs (AMD EPYC).", "a search of outer waters by a learned potential (OrbMol-v2, with a cheap continuum), with a closed-shell stand-in for the centre, 4 runs (47 to 59 atoms): 616 to 1,630 s each on 32 vCPUs (AMD EPYC, Intel Xeon).", "def2-TZVPD single points in PySCF, in three functionals in SMD water, 3 runs (53 to 59 atoms): 975 to 1,488 s each on 32 vCPUs (AMD EPYC).", "def2-TZVPD single points in PySCF, in three functionals in SMD water, 4 runs (45 to 47 atoms): 561 to 1,304 s each on 16 vCPUs (AMD EPYC, Intel Xeon).", "vibrations with outer waters by B3LYP-D4 in C-PCM water, in PySCF, 9 runs (45 to 59 atoms): 1,294 to 3,951 s each on 32 vCPUs (AMD EPYC).", "relaxation of the likeliest forms by B3LYP-D4 in C-PCM water, in PySCF, 2 runs (23 atoms): 907 to 1,020 s each on 16 vCPUs (AMD EPYC, Intel Xeon).", "def2-TZVPD single points in PySCF, in four functionals in SMD water, and in ωB97M-V also in C-PCM and a vacuum, 4 runs (20 to 23 atoms): 709 to 925 s each on 8 vCPUs (AMD EPYC).", "relaxation with outer waters by B3LYP-D4 in C-PCM water, in PySCF, 4 runs (56 to 59 atoms): 1,246 to 2,143 s each on 32 vCPUs (AMD EPYC)."]}